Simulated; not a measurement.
{"formula": "Ru2Ir3", "space_group": "C2/c", "property": "Mössbauer parameters", "of": {"nucleus": "193Ir"}, "method": {"name": "r²SCAN", "program": "dft", "known_error": "These runs use's own PAW data, which differ from the ground state's."}, "notes": ["Spin–orbit coupling is left out, which can move the gradients at and beside Ir. In our tests it moved some heavy elements' by next to nothing, and Bi's in Bi₂Se₃ by over half.", "Where the asymmetry is near 1, the signs and Vzz's axis say little."], "caution": "Some of these results are doubtful; see the notes after them.", "values": {"sites": {"Ir1": {"isomer_shift_mm_per_s": 0.5, "quadrupole_splitting_mm_per_s": -0.1, "Vzz_1e21_V_per_m2": -0.62, "asymmetry": 0.31, "Vzz_axis": "at 59° to its shortest bond (to Ru)"}, "Ir2": {"isomer_shift_mm_per_s": 0.51, "quadrupole_splitting_mm_per_s": -0.07, "Vzz_1e21_V_per_m2": -0.39, "asymmetry": 0.94, "Vzz_axis": "towards a neighbouring Ir"}}, "mean_isomer_shift_mm_per_s": 0.5}, "structure": {"cell": {"a": 9.084, "b": 4.718, "c": 6.961, "beta": 110.99}, "sites": [["Ru", "8f", 0.2011, 0.1672, 0.1505], ["Ir", "4e", 0, 0.834, 0.25], ["Ir", "8f", 0.1011, 0.3329, 0.4506]], "relaxed_in": "r²SCAN", "starting_structure": "a calculated one from the Alexandria database"}, "ground_state": {"method": "r²SCAN", "program": "dft", "energy_above_hull_meV_per_atom": 17, "magnetic_order": "none"}, "notes_on_the_results": {"notes": ["The parameters are for atoms at rest. Velocities are for the γ ray of 73 keV. The splitting has the sign of eQVzz, for the ground level's tabulated quadrupole moment Q of +751 mb (Stone, IAEA, INDC(NDS)-0833, 2021). A site's number counts its element's sites in the structure's order.", "At Ir1, a coarser mesh of k-points changes the quadrupole splitting by 0.01 mm/s.", "At Ir2, a coarser mesh of k-points changes the quadrupole splitting by 0.01 mm/s.", "By Löwdin's projections in the DFT code, Ir1's d orbitals hold 7.82 electrons, and dxy + dx²−y² − (dxz + dyz)/2 − dz² is +0.03, with z along the axis of Vzz; Ir2's d orbitals hold 7.82 electrons, and dxy + dx²−y² − (dxz + dyz)/2 − dz² is +0.03, with z along the axis of Vzz. These counts move charge from anions to cations, so they compare only between sites with like neighbours, and to about 0.03 electron. A positive imbalance makes Vzz more positive, but uneven p orbitals, which aren't counted, often outweigh it.", "The isomer shift is against Ir metal, from the density at the nucleus by a straight line that is fitted to the measured shifts of 7 sites. So few sites make the known error itself unsure, and five of them are complex ions, which we calculated in salts of our own choice."]}, "run_times": {"this_property": ["r²SCAN single point with electric field gradients (10 atoms, 3,179 k-points): 83 s on 16 vCPUs (Intel Xeon).", "r²SCAN single point with electric field gradients on a coarser k-mesh as a check (10 atoms, 1,470 k-points): 29 s on 16 vCPUs (Intel Xeon).", "r²SCAN single point (10 atoms, 756 k-points): 18 s on 16 vCPUs (AMD EPYC).", "Together these used 35 vCPU-minutes."]}}